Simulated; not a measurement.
{"formula": "Mn2AsP", "space_group": "P-6m2", "property": "relaxed structure and formation energy", "method": {"name": "r²SCAN", "program": "dft", "known_error": "On magnetic metals in our tests, it missed measured formation enthalpies by 0.08 eV per atom and volumes by 2% on average. Its competing phases and elements may have used any of our builds. Put on one zero, their energies agreed within 0.13 meV per atom in nine of ten, but about one magnetic run in fifty ended in another state."}, "notes": ["A learned potential took the relaxation's first steps, and DFT finished it. No distortion of lower symmetry was looked for, except any that an order of spins or orbitals brings, so the crystal may be unstable against one.", "The hull is built from a list of measured and predicted phases of these elements, in the same method. Most of those were relaxed by a learned potential and then loosely by DFT, which in a few left the potential's cell as it was.", "In our tests the cohesive energies of 22 transition metals missed by 0.4 eV per atom on average, and a compound carries its elements' errors in proportion.", "The states at the Fermi level are averaged over about 0.1 eV.", "r²SCAN can give a metal moments that are too large, or that the real one lacks, and can choose the wrong order.", "r²SCAN's large moments on Mn made several metals' volumes over 5% too large in our tests."], "caution": "Some of these results are doubtful; see the notes after them.", "values": {"formation_energy_eV_per_atom": -0.484, "energy_above_hull_meV_per_atom": 18, "cohesive_energy_eV_per_atom": 3.66, "band_gap_eV": 0.0, "states_at_fermi_level_per_eV_per_atom": 0.44, "unenhanced_sommerfeld_coefficient_mJ_per_K2_per_mol_of_atoms": 1.03, "density_g_per_cm3": 5.74, "volume_Å3_per_atom": 15.61, "magnetic_order": "antiferromagnetic", "kind_of_order_is_decided_in_this_method": true, "net_moment_μB_per_formula_unit": 0.0, "dimensions_of_bonding": 3, "is_polar": false, "nearest_neighbours_Å": {"Mn–P": 2.46, "Mn–As": 2.54}, "neighbours": {"Mn": "3 P at 2.46 Å, 3 As at 2.54 Å and 2 Mn at 2.68 and 2.99 Å [MnP₃As₃ octahedron]", "As": "6 Mn at 2.54 Å", "P": "6 Mn at 2.46 Å"}, "lowest_mixture_of_other_formulas": [{"formula": "MnAs", "space_group": "P6_3/mmc", "share_of_atoms": 0.5, "formation_energy_eV_per_atom": -0.446, "structure_is_from": "the Materials Project"}, {"formula": "MnP", "space_group": "Pnma", "share_of_atoms": 0.5, "formation_energy_eV_per_atom": -0.558, "structure_is_from": "the Materials Project"}], "energy_above_that_mixture_meV_per_atom": 18}, "structure": {"cell": {"a": 3.563, "c": 5.678}, "sites": [["Mn", "2g", 0, 0, 0.2636], ["As", "1c", "1/3", "2/3", 0], ["P", "1f", "2/3", "1/3", 0.5]], "relaxed_in": "r²SCAN", "before_relaxation": {"source": "a calculated one from the Open Quantum Materials Database", "space_group": "Pmn2_1", "cell": {"a": 3.259, "b": 5.348, "c": 5.937}, "sites": [["Mn", "2a", 0, 0.2322, 0], ["Mn", "2a", 0, 0.7594, 0.1124], ["As", "2a", 0, 0.5587, 0.7334], ["P", "2a", 0, 0.0574, 0.3821]]}}, "notes_on_the_results": {"notes": ["The crystal's relaxation began in space group Pmn2_1 with 8 atoms in the primitive cell, and ended within 0.03 Å of the higher symmetry of space group P-6m2.", "Through its 3 As and 3 P, Mn shares faces with 2 Mn, edges with 6 Mn, and corners with 12 Mn (Mn–P/As–Mn 130 to 132°).", "The formation energy is relative to antiferromagnetic δ-Mn (lower in r²SCAN than its usual form), black As (not its usual form) and black P (measured enthalpies usually start from red P or else from white P, which lies higher).", "Another structure of this formula, one from the Materials Project in space group Pmma, lies 20 meV per atom above the crystal.", "Against the structure on which the magnetic orders were first compared, the lowest one's relaxation strains the crystal by up to 2.2%."]}, "run_times": {"relaxation_and_ground_state": ["The learned potential PET-OMat, first guess at the structure, which DFT may not use (8 atoms): 15 s on 4 vCPUs (AMD EPYC).", "r²SCAN single point, 8 runs (8 atoms, spin-polarised): from 12 s (90 k-points) to 31 s (384 k-points, light settings) on 4 vCPUs (AMD EPYC), summing to 3.4 min.", "r²SCAN single point, 24 runs (spin-polarised): from 8 s (16 atoms, 180 k-points, light settings) to 18 s (16 atoms, 252 k-points, light settings) on 16 vCPUs, summing to 5.4 min.", "r²SCAN relaxation, 11 runs (spin-polarised): from 19 s (8 atoms, 300 k-points, 7 steps) to 54 s (16 atoms, 360 k-points, 5 steps) on 16 vCPUs (AMD EPYC), summing to 6.0 min.", "r²SCAN single point with band energies (8 atoms, 720 k-points, bands at 289 k-points, spin-polarised): 21 s on 16 vCPUs (AMD EPYC).", "Together these used 3.4 vCPU-hours."]}}